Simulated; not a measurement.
{"series": "Hf(CH3O)(MeCp)2(CH3)* + H* → Hf(MeCp)2(CH3)* + CH3OH* (MeCp is methylcyclopentadienyl, C6H7), on the clean faces of conductors", "what_changes": "the face", "about": "These values are gathered from the members' own records, and the series may have further members that aren't given here. A pair of members is compared in the methods that have both. The methods disagree on it if two put it in opposite orders, each by more than any stated margin, and it's otherwise too close to tell if one is within that margin. Signs are counted likewise. A percentage is null where the mean size is within the margin. Agreement between methods doesn't show that they're right.", "quantities": [{"quantity": "the reaction's energy, in eV", "methods_and_checks": ["Plane-wave PAW DFT. rev-vdW-DF2 made the structures and vibrations, from starts that learned potentials proposed, and r²SCAN+rVV10, optB88-vdW and RPBE are single points on those structures. optB88-vdW is close kin to rev-vdW-DF2, so their agreement shows little, and RPBE has no dispersion, so it binds large fragments too weakly. A star marks what is adsorbed. Each fragment is alone in its cell on a clean face, where a film that grows is crowded and rough. Energies are electronic, with no zero-point energy unless they say so. Against 9 binding energies of H, O and small molecules on Ru, Rh and Ir, derived from measurements, the mean absolute error was 0.33 eV (29% of the mean size) in rev-vdW-DF2, 0.49 (43%) in r²SCAN+rVV10, 0.33 (29%) in optB88-vdW and 0.29 (25%) in RPBE. In rev-vdW-DF2, all of them were too strong. RPBE's error is mostly that of NH₃ and two alkanes, which it binds too weakly or not at all. In rev-vdW-DF2, 7 differences between them of over 0.2 eV (0.61 on average) were 25% off, and 100% had the right sign. So rev-vdW-DF2 missed our pass mark (0.2 eV and 25%, with differences under 50% off and 85% right in sign). Trends between faces are barely tested. No measured case had a halogen, a precursor or a large ligand, or was on Mo or a compound. In all 26 whole reactions that were checked against tabulated enthalpies (of metal halides, carbonyls and RuO₄), all four methods put the way from the gaseous precursor to the film too far uphill, by a mean 1.6 to 1.9 eV a molecule (47% to 57% of the mean size). Their spread doesn't show this error, and how it's shared among the steps is unknown."], "members": [{"member": "HfN(100)", "r²SCAN+rVV10": 1.89, "optB88-vdW": 1.83, "RPBE": 1.72}, {"member": "HfSi(210)", "rev-vdW-DF2": 0.52, "r²SCAN+rVV10": 0.55, "optB88-vdW": 0.71, "RPBE": 0.64}]}, {"quantity": "the barrier, as the rise from the reactants to the highest of them, the top and the products, in eV", "methods_and_checks": ["Plane-wave PAW DFT. rev-vdW-DF2 made the structures and vibrations, from starts that learned potentials proposed, and r²SCAN+rVV10, optB88-vdW and RPBE are single points on those structures. optB88-vdW is close kin to rev-vdW-DF2, so their agreement shows little, and RPBE has no dispersion, so it binds large fragments too weakly. A star marks what is adsorbed. Each fragment is alone in its cell on a clean face, where a film that grows is crowded and rough. Energies are electronic, with no zero-point energy unless they say so. Against 15 barriers of small molecules on Ru, Rh, Ir and NiAl, derived from measurements (three are those of functionals that match molecular beams, one of them RPBE), the mean absolute error was 0.41 eV (46% of the mean size) in rev-vdW-DF2, 0.50 (55%) in r²SCAN+rVV10, 0.35 (39%) in optB88-vdW and 0.16 (18%) in RPBE. On average rev-vdW-DF2 put the 7 from the gas 0.56 eV (77%) too low, the 5 splittings on the surface 0.29 eV (31%) too low and the 3 recombinations 0.28 eV (22%) too high. In rev-vdW-DF2, 29 differences between them of over 0.2 eV (0.87 on average) were 58% off, and 86% had the right sign. So rev-vdW-DF2 missed our pass mark (0.2 eV and 25%, with differences under 50% off and 85% right in sign). RPBE met it. Trends between faces are barely tested. No measured case had a halogen, a precursor or a large ligand, or was on Mo or a silicide. In all 26 whole reactions that were checked against tabulated enthalpies (of metal halides, carbonyls and RuO₄), all four methods put the way from the gaseous precursor to the film too far uphill, by a mean 1.6 to 1.9 eV a molecule (47% to 57% of the mean size). Their spread doesn't show this error, and how it's shared among the steps is unknown."], "members": [{"member": "HfN(100)", "rev-vdW-DF2": 2.64, "r²SCAN+rVV10": 2.99, "optB88-vdW": 2.87, "RPBE": 2.98}, {"member": "HfSi(210)", "rev-vdW-DF2": 1.69, "r²SCAN+rVV10": 1.75, "optB88-vdW": 1.78, "RPBE": 1.58}], "agreement": {"margin": 0.05, "all methods but RPBE": {"on_each_member's_sign": {"agree": 2, "disagree": 0}, "on_each_pair's_order": {"agree": 1, "disagree": 0}}, "all methods": {"on_each_member's_sign": {"agree": 2, "disagree": 0}, "on_each_pair's_order": {"agree": 1, "disagree": 0}}, "r²SCAN+rVV10 against rev-vdW-DF2": {"on_each_member's_sign": {"agree": 2, "disagree": 0}, "on_each_pair's_order": {"agree": 1, "disagree": 0}, "mean_difference": 0.205, "mean_absolute_difference_as_percent_of_the_mean_size": 9.5, "mean_absolute_difference_in_changes_between_members_as_percent_of_their_mean_size": 30.5}, "optB88-vdW against rev-vdW-DF2": {"on_each_member's_sign": {"agree": 2, "disagree": 0}, "on_each_pair's_order": {"agree": 1, "disagree": 0}, "mean_difference": 0.16, "mean_absolute_difference_as_percent_of_the_mean_size": 7.4, "mean_absolute_difference_in_changes_between_members_as_percent_of_their_mean_size": 14.7}, "RPBE against rev-vdW-DF2": {"on_each_member's_sign": {"agree": 2, "disagree": 0}, "on_each_pair's_order": {"agree": 1, "disagree": 0}, "mean_difference": 0.115, "mean_absolute_difference_as_percent_of_the_mean_size": 10.4, "mean_absolute_difference_in_changes_between_members_as_percent_of_their_mean_size": 47.4}}}]}